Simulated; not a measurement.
{"formula": "C16H14CuIN2S3", "space_group": "P-1", "property": "band gap", "method": {"name": "HSE06, without phonons or spin–orbit coupling, but for the values that name the coupling", "program": "dft", "known_error": "In our tests on 80 compounds of Cu or Ag, HSE06 missed the measured gap by 0.35 eV on average, and was usually too narrow."}, "notes": ["HSE06's band edges were sought on its k-mesh, at points where the ground state's bands lie at or near their edges, and where its own levels pointed to a narrower gap. So a place that symmetry doesn't fix is usually taken from those bands, and is only rough.", "The change that spin–orbit coupling makes to the gap is from HSE06 made self-consistent with it.", "Coordinates of k are in the reciprocal axes of the conventional cell.", "The remaining notes are on the crystal's structure and ground state.", "r²SCAN binds monovalent Cu in halides too weakly against divalent Cu and the metal, by 0.3 to 0.5 eV for each Cu atom in our tests against measurement. So it makes the real CuCl, CuBr and CuI unstable, and halides with less Cu too stable."], "structure": {"cell": {"a": 8.14, "b": 10.329, "c": 11.171, "alpha": 74.34, "beta": 73.54, "gamma": 80.7}, "sites": [["N", "2i", 0.1749, 0.2622, 0.142], ["N", "2i", 0.2238, 0.5531, 0.7588], ["H", "2i", -0.0113, 0.1347, 0.1721], ["H", "2i", 0.0637, 0.3458, 0.6554], ["H", "2i", 0.1681, 0.1654, 0.8462], ["H", "2i", 0.1716, 0.6912, 0.5993], ["H", "2i", 0.178, 0.9241, 0.2019], ["H", "2i", 0.2038, 0.1995, 0.389], ["H", "2i", 0.2233, 0.9912, 0.8933], ["H", "2i", 0.2817, 0.344, 0.6453], ["H", "2i", 0.3033, 0.847, 0.7118], ["H", "2i", 0.3045, 0.4079, 0.9031], ["H", "2i", 0.3835, 0.3682, 0.1121], ["H", "2i", 0.3866, 0.5945, 0.2076], ["H", "2i", 0.4069, 0.8285, 0.8727], ["H", "2i", 0.4726, 0.7042, 0.4749], ["Cu", "2i", 0.005, 0.421, 0.1198], ["C", "2i", 0.123, 0.138, 0.1658], ["C", "2i", 0.1928, 0.3227, 0.5972], ["C", "2i", 0.222, 0.1787, 0.5861], ["C", "2i", 0.2227, 0.1373, 0.4794], ["C", "2i", 0.23, 0.0203, 0.1815], ["C", "2i", 0.2522, 0.0676, 0.6889], ["C", "2i", 0.2575, 0.0816, 0.8172], ["C", "2i", 0.2772, 0.9466, 0.6545], ["C", "2i", 0.2736, 0.6304, 0.6397], ["C", "2i", 0.3424, 0.268, 0.1318], ["C", "2i", 0.348, 0.4727, 0.8084], ["C", "2i", 0.405, 0.0272, 0.1689], ["C", "2i", 0.4277, 0.4421, 0.3755], ["C", "2i", 0.4439, 0.6371, 0.5697], ["C", "2i", 0.46, 0.1555, 0.1432], ["C", "2i", 0.4799, 0.5285, 0.2539], ["S", "2i", 0.2073, 0.4465, 0.4464], ["S", "2i", 0.2621, 0.9664, 0.5014], ["S", "2i", 0.4653, 0.1249, 0.8197], ["I", "2i", 0.1339, 0.6532, 0.0545]], "relaxed_in": "r²SCAN+rVV10", "starting_structure": "a measured one from the Crystallography Open Database"}, "values": {"band_gap_eV": 2.99, "gap_type": "indirect", "valence_top_at": "zone-boundary point k = (0.5, 0, 0)", "conduction_bottom_at": "zone-boundary point k = (0, 0, 0.5)", "least_direct_gap_eV": 3.06, "least_direct_gap_at": "near k = (0.21, 0.12, −0.38)", "band_gap_with_spin_orbit_eV": 2.93, "least_direct_gap_with_spin_orbit_eV": 3.0}, "ground_state": {"method": "r²SCAN+rVV10", "program": "dft", "energy_above_hull_meV_per_atom": 220, "band_gap_eV": 1.88, "band_gap_with_spin_orbit_eV": 1.86, "magnetic_order": "none"}, "notes_on_the_results": {"notes": ["The remaining notes are on the crystal's structure and ground state.", "Its volume ends 6% smaller than in the measured structure from which it began. The calculation leaves out thermal and zero-point expansion."]}, "run_times": {"this_property": ["HSE06 single point with band energies, 2 runs (74 atoms): 26 s (6 k-points, bands at 4 k-points) and 39 s (8 k-points, bands at 5 k-points) on 32 vCPUs (AMD EPYC).", "HSE06+SOC single point with band energies (74 atoms, 6 k-points, bands at 4 k-points): 4.2 min on 32 vCPUs (AMD EPYC).", "Together these used 2.8 vCPU-hours."]}}